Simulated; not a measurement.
{"material": "amorphous Ge₃₇In₂₀Se₄₃", "nominal_atomic_percent": {"Ge": 37.0, "In": 20.0, "Se": 43.0}, "how_its_cells_were_made": "A learned potential (a NEP) cooled 6 melts of about 100 atoms (starting temperature 1200 K) at 0.7 K/ps, under 0.3 GPa, and another, PET-MAD, annealed them. VASP, in r²SCAN+rVV10 without spin, then relaxed each glass's atoms and volume at 0 K. The melts were cooled under a load, which was chosen to bring six trial glasses near their measured densities. So fast a quench leaves more disorder than a real glass has, and the composition may really crystallise or unmix.", "cell": "Number 4 of 6. One cell's values scatter about the glass's.", "atoms_in_the_cell": {"Ge": 37, "In": 20, "Se": 43}, "structure": {"method": "A learned potential's quench, last relaxed in r²SCAN+rVV10 by our DFT code.", "cubic_cell_side_angstrom": 13.826, "positions_angstrom": {"Ge": [[12.61, 8.33, 13.72], [11.03, 8.06, 9.98], [5.03, 1.72, 5.45], [0.43, 5.77, 10.43], [8.28, 5.47, 7.91], [0.32, 7.06, 3.56], [7.06, 9.36, 5.87], [5.62, 12.66, 8.1], [0.2, 4.94, 8.02], [1.35, 1.85, 12.07], [4.82, 4.07, 0.68], [13.27, 1.56, 13.63], [13.23, 13.24, 9.18], [8.98, 5.16, 2.4], [1.96, 7.63, 5.35], [8.99, 11.64, 3.66], [2.91, 1.18, 4.33], [5.2, 1.32, 7.86], [6.99, 2.94, 8.43], [2.28, 6.05, 7.17], [3.86, 6.99, 8.84], [8.15, 13.17, 7.77], [1.68, 4.34, 12.12], [2.18, 9.94, 12.79], [10.57, 6.35, 8.26], [0.54, 0.66, 7.12], [0.88, 4.91, 0.56], [1.39, 2.71, 8.31], [11.21, 0.19, 13.46], [12.39, 6.91, 11.7], [9.47, 11.86, 6.12], [7.09, 13.17, 3.08], [0.63, 7.26, 1.13], [10.33, 8.7, 0.87], [12.42, 3.76, 0.61], [11.09, 5.11, 12.78], [10.5, 2.08, 1.28]], "In": [[12.02, 13.77, 3.88], [8.22, 0.13, 11.28], [5.58, 8.65, 1.83], [5.54, 11.61, 13.59], [6.95, 1.18, 1.21], [10.22, 7.3, 3.91], [3.13, 0.01, 11.23], [5.42, 5.67, 4.71], [12.34, 9.43, 6.37], [6.1, 9.88, 10.31], [9.5, 3.93, 11.03], [0.79, 10.95, 2.48], [1.48, 9.65, 9.0], [0.96, 2.9, 3.83], [11.82, 11.83, 11.68], [9.36, 3.69, 5.4], [4.36, 10.9, 5.68], [3.36, 13.82, 1.99], [8.88, 9.61, 10.36], [5.38, 4.91, 9.88]], "Se": [[11.14, 4.14, 8.93], [12.6, 8.95, 3.64], [12.89, 1.83, 5.6], [4.09, 8.07, 4.35], [6.74, 6.17, 2.43], [11.85, 12.15, 6.22], [2.71, 4.39, 2.05], [9.46, 12.26, 9.69], [1.71, 12.26, 9.55], [8.43, 3.16, 0.5], [4.58, 1.54, 0.13], [6.4, 13.52, 5.31], [2.91, 12.31, 13.55], [2.14, 13.26, 5.76], [2.49, 8.77, 1.17], [7.8, 6.16, 10.28], [12.56, 9.76, 9.1], [6.51, 3.2, 4.35], [4.3, 9.39, 8.42], [13.14, 4.94, 4.03], [10.96, 11.82, 2.37], [9.83, 1.46, 3.53], [3.61, 2.23, 9.39], [7.85, 12.89, 13.64], [8.98, 1.63, 7.67], [11.85, 6.81, 6.33], [9.69, 10.23, 12.85], [1.24, 9.75, 6.32], [9.38, 6.43, 0.18], [2.1, 7.59, 10.57], [3.44, 4.41, 5.92], [10.53, 1.39, 11.43], [13.55, 10.55, 13.57], [13.69, 1.84, 10.13], [3.97, 5.08, 12.34], [6.7, 6.97, 6.67], [5.18, 11.74, 2.44], [0.2, 0.83, 2.06], [8.15, 9.39, 3.52], [9.27, 9.63, 6.99], [7.14, 2.52, 10.87], [5.57, 12.72, 10.65], [5.24, 9.22, 12.69]]}}, "density": {"method": "The volume that VASP's r²SCAN+rVV10 gave after the learned potential's quench.", "known_error": "It was about 4% under the measured density in 32 chalcogenide glasses and films.", "g_per_cm3": 5.27}, "thermal_conductivity": {"method": "Calculated by the harmonic theory of Allen and Feldman, in r²SCAN+rVV10 without spin, by our plane-wave PAW DFT code. That relaxed the cell's atoms again at its volume, to 0.003 eV/Å, and found its force constants by perturbation theory, at 300 eV and Γ. They were interpolated to 4×4×4 wavevectors, with the long-ranged forces of the Born charges. A mode's diffusivity sums its couplings to the others by the heat flux, and we gave that sum's delta function a Gaussian's standard deviation of 0.4 meV, which is four spacings of the lower half of the modes. The modes have Bose–Einstein statistics, and the structure is frozen at every temperature. Anharmonicity, the long free paths of sound waves, any electrons' heat and a film's interfaces are left out.", "known_error": "It usually reads low, and it failed its check on changes. For about 35 chalcogenide glasses and films at room temperature, it gave a median of about 0.75 of the measured value, and 0.6 to 1.15 for eight in ten. Most bulk selenides read about 0.7, as did Ge₂Sb₂Te₅, the best-measured film, while one laboratory's films and two Te-rich glasses mostly read high. It followed the changes among bulk Ge–Ga–Se glasses, but among like tellurides it did worse than assuming none. Other temperatures are unchecked, and many such glasses soften or crystallise below 600 K.", "at_300_k_w_per_m_k": 0.226, "along_x_y_and_z_at_300_k_w_per_m_k": [0.225, 0.227, 0.226], "by_temperature_w_per_m_k": {"100 K": 0.199, "150 K": 0.215, "200 K": 0.221, "250 K": 0.224, "300 K": 0.226, "400 K": 0.228, "500 K": 0.229, "600 K": 0.229}}, "dielectric_response": {"method": "Perturbation theory in r²SCAN+rVV10 by our DFT code, on one shifted k-point, with the ions' part from the harmonic modes at Γ. One soft mode can dominate that part in a cell.", "known_error": "These weren't checked against measurements, and defect levels in a quenched cell's gap can inflate them. In 99 chalcogenide cells the electronic constant was a median 6% above that of a method in VASP, and the static one 9%. In this cell, the program warned that the k-points may be too few for this response.", "electronic_dielectric_constant": 15.6, "static_dielectric_constant": 29.7, "mean_born_charges_e": {"Ge": 1.3, "In": 3.01, "Se": -2.52}}, "run_times": ["r²SCAN+rVV10 relaxation, perturbation theory with a field and Allen–Feldman sums in our DFT code (100 atoms): 1,061 s on 16 vCPUs (AMD EPYC)."]}